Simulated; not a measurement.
{"formula": "CePdGe", "space_group": "Pnma", "property": "magnetic ground state among collinear orders", "method": {"name": "r²SCAN", "program": "dft", "known_error": "On compounds of Ce, Yb and the actinides in our tests, it told rightly whether a magnet has a net moment or is an antiferromagnet in 29 of 41, and gave moments to 30 of 43 that have no magnetic order. Its competing phases and elements may have used any of our builds. Put on one zero, their energies agreed within 0.13 meV per atom in nine of ten, but about one magnetic run in fifty ended in another state."}, "notes": ["The moments are spins alone, and a site's is that within a sphere whose radius is about 0.4 of its atom's shortest bond.", "A label such as Ce1 counts that element's sites, in the structure's order.", "r²SCAN leaves the 4f electron of trivalent Ce at the Fermi level, which can make an insulator a metal. A partly filled 4f shell has several states in r²SCAN, and a calculation can end in one that is up to 0.1 eV per atom above the lowest.", "r²SCAN can give a metal moments that are too large, or that the real one lacks, and can choose the wrong order.", "The moment on Ce is the spin alone, without the orbital moment, which opposes the spin and is usually larger."], "caution": "Some of these results are doubtful; see the notes after them.", "values": {"magnetic_order": "antiferromagnetic", "kind_of_order_is_decided_in_this_method": false, "net_moment_μB_per_formula_unit": 0.0, "site_moments_μB": {"Ce1": [0.92, -0.92], "Ce2": [0.84, -0.84], "Ce3": [0.93, -0.93]}, "list_of_orders": [{"order": "the ground state's order (spins opposed in none of the Ce1–Ce2 pairs at 3.62 Å, none of the Ce2–Ce3 pairs at 3.70 Å, all of the Ce1–Ce3 pairs at 3.76 Å and half of the Ce2–Ce3 pairs at 3.96 Å)", "energy_meV_per_magnetic_atom": -3.3}, {"order": "spins opposed in none of the Ce1–Ce2 pairs at 3.62 Å, none of the Ce2–Ce3 pairs at 3.70 Å, none of the Ce1–Ce3 pairs at 3.76 Å and half of the Ce2–Ce3 pairs at 3.96 Å", "energy_meV_per_magnetic_atom": -3.2}, {"order": "spins opposed in none of the Ce1–Ce2 pairs at 3.62 Å, all of the Ce2–Ce3 pairs at 3.70 Å, none of the Ce1–Ce3 pairs at 3.76 Å and half of the Ce2–Ce3 pairs at 3.96 Å", "energy_meV_per_magnetic_atom": -2.7}, {"order": "parallel spins", "energy_meV_per_magnetic_atom": 0}, {"order": "spins opposed in all of the Ce1–Ce2 pairs at 3.62 Å, all of the Ce2–Ce3 pairs at 3.70 Å, all of the Ce1–Ce3 pairs at 3.76 Å and half of the Ce2–Ce3 pairs at 3.96 Å", "energy_meV_per_magnetic_atom": 2.5}]}, "structure": {"cell": {"a": 21.934, "b": 4.492, "c": 7.689}, "sites": [["Ce", "4c", 0.0024, 0.25, 0.2224], ["Ce", "4c", 0.1658, 0.25, 0.2908], ["Ce", "4c", 0.3324, 0.25, 0.2144], ["Pd", "4c", 0.0921, 0.25, 0.9235], ["Pd", "4c", 0.2394, 0.25, 0.9204], ["Pd", "4c", 0.4313, 0.25, 0.9166], ["Ge", "4c", 0.0733, 0.25, 0.5918], ["Ge", "4c", 0.2695, 0.25, 0.5878], ["Ge", "4c", 0.3967, 0.25, 0.5866]], "relaxed_in": "r²SCAN", "starting_structure": "a calculated one from the Materials Project"}, "measured": ["The measured magnetic order is antiferromagnetic, in a sine-modulated pattern, at low temperature (quoted by Gupta and Suresh, arXiv:1408.3238, 2014).", "A real order can be non-collinear, or repeat over a longer distance than any of the few arrangements that are calculated."], "ground_state": {"method": "r²SCAN", "program": "dft", "energy_above_hull_meV_per_atom": 0}, "notes_on_the_results": {"notes": ["By their coarse meshes of k-points, the list's energies can be several meV off.", "The magnetic order is undecided, since the lowest states are too close to rank with confidence. One of them has a net moment of 0.9 μB per formula unit, and the values are for another. Spins are parallel out to 3.70 Å, and opposed in all of the Ce1–Ce3 pairs at 3.76 Å and in half of the Ce2–Ce3 pairs at 3.96 Å.", "This is the lowest state found from 77 collinear starts. The list's distances and energies, per Ce, are from rougher runs with fewer k-points, on the structure relaxed from parallel spins. With the full k-points, and relaxed only where that promised a gain, this state lies 3.2 meV per Ce below parallel spins. Relaxing this order promised next to no gain, so its structure is the one to which the parallel start relaxed. The list leaves out further states, from −2.4 up."]}}